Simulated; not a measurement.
{"formula": "Pb2CdUO6", "space_group": "P2_1/c", "property": "Seebeck coefficient against doping and temperature", "of": {"carriers": "electrons"}, "method": {"name": "Boltzmann equation at a constant relaxation time, on HSE06's bands with spin–orbit coupling, as our own script fitted them to its levels and r²SCAN's", "program": "The DFT code and BoltzTraP2 26.3.1", "known_error": "In our only tests with gaps over 1 eV in r²SCAN, on three oxides and TiCoSb, whose gaps reach 2.2 eV, it fell short of all 14 measured coefficients, typically by a third. Our checks add no k-points between the lines that a note describes, so a value can occasionally be off by several times what they show, above all where many bands cross near an edge, as in a supercell."}, "notes": ["Each mass is that of one parabolic band with as many electrons and the same conductivity or Seebeck coefficient.", "The values without an axis are for grains of all orientations side by side. In so low a symmetry the axes are the conductivity's principal ones, which are found anew at each doping and temperature.", "While one sign of carrier conducts, the coefficient depends on how the relaxation time changes with energy, and not on its length. The second set of values has scattering in proportion to the density of states, which in doped crystals missed measurements by more, nearly always falling short, and sometimes had the wrong sign.", "Doping only moves the Fermi level in the static crystal's bands, which is crude at 10²¹ per cm³. Phonon drag and polarons are left out, and whether the crystal can be so doped or so heated isn't calculated.", "The remaining notes are on the crystal's structure and ground state.", "Where empty 5f levels set the gap, that in r²SCAN can be far narrower than a hybrid functional's, and we haven't tested it against measurement.", "With spin–orbit coupling a gap in r²SCAN is usually too narrow, so it needn't be nearer the real one than the gap without."], "caution": "Some of these results are doubtful; see the notes after them.", "structure": {"cell": {"a": 5.884, "b": 6.1, "c": 10.408, "beta": 124.46}, "sites": [["Pb", "4e", 0.2453, 0.0462, 0.7341], ["Cd", "2a", 0, 0, 0], ["U", "2d", 0.5, 0, 0.5], ["O", "4e", 0.1672, 0.1742, 0.4751], ["O", "4e", 0.2774, 0.7255, 0.4518], ["O", "4e", 0.3497, 0.0415, 0.2577]], "relaxed_in": "r²SCAN", "starting_structure": "a calculated one from the Materials Project"}, "values": {"net_doping_per_cm3": [1e+18, 1e+19, 1e+20, 1e+21], "seebeck_coefficient_microvolt_per_K": {"300 K": [-755, -557, -360, -168], "600 K": [-806, -607, -409, -209], "900 K": [-818, -620, -421, -219]}, "seebeck_coefficient_with_scattering_by_density_of_states_microvolt_per_K": {"300 K": [-702, -504, -308, -131], "600 K": [-796, -597, -400, -207], "900 K": [-822, -624, -425, -226]}, "seebeck_coefficient_by_axis_microvolt_per_K": {"best conducting": {"300 K": [-760, -562, -364, -169], "600 K": [-806, -607, -409, -208], "900 K": [-818, -619, -420, -218]}, "second": {"300 K": [-748, -550, -352, -159], "600 K": [-793, -594, -396, -195], "900 K": [-808, -610, -411, -212]}, "third": {"300 K": [-757, -559, -362, -180], "600 K": [-821, -623, -424, -226], "900 K": [-830, -631, -432, -226]}}, "conductivity_over_relaxation_time_1e18_per_ohm_m_s": {"300 K": [0.0024, 0.024, 0.24, 2.0], "600 K": [0.0015, 0.015, 0.15, 1.3], "900 K": [0.0011, 0.011, 0.11, 1.0]}, "conductivity_over_relaxation_time_by_axis_1e18_per_ohm_m_s": {"best conducting": {"300 K": [0.0031, 0.031, 0.3, 2.6], "600 K": [0.0019, 0.019, 0.19, 1.7], "900 K": [0.0014, 0.014, 0.14, 1.3]}, "second": {"300 K": [0.0025, 0.025, 0.24, 2.1], "600 K": [0.0014, 0.014, 0.14, 1.2], "900 K": [0.00097, 0.0097, 0.097, 0.89]}, "third": {"300 K": [0.0017, 0.017, 0.17, 1.4], "600 K": [0.0011, 0.011, 0.11, 1.1], "900 K": [0.0009, 0.009, 0.09, 0.86]}}, "fermi_level_above_the_conduction_band_bottom_eV": {"300 K": [-0.17, -0.11, -0.05, 0.01], "600 K": [-0.4, -0.28, -0.17, -0.04], "900 K": [-0.64, -0.46, -0.28, -0.1]}, "conductivity_mass_in_electron_masses": {"300 K": [12, 12, 12, 14], "600 K": [19, 19, 19, 21], "900 K": [26, 26, 26, 28]}, "seebeck_mass_in_electron_masses": {"300 K": [7.6, 7.6, 7.6, 7.3], "600 K": [5.6, 5.6, 5.6, 5.2], "900 K": [4.1, 4.1, 4.1, 3.8]}, "highest_power_factor_over_relaxation_time_1e10_W_per_m_K2_s": {"300 K": 5.8, "600 K": 5.9, "900 K": 4.9}, "doping_at_that_power_factor_per_cm3": {"300 K": 8e+20, "600 K": 1e+21, "900 K": 1e+21}, "seebeck_coefficient_at_that_power_factor_microvolt_per_K": {"300 K": -184, "600 K": -209, "900 K": -219}, "gap_of_these_bands_eV": 2.98}, "ground_state": {"method": "r²SCAN", "program": "dft", "energy_above_hull_meV_per_atom": 20, "magnetic_order": "none"}, "notes_on_the_results": {"notes": ["Those differ slightly, which adds to the error of any difference between the runs, and can by itself fail a check.", "The electrons are so heavy that they may hop rather than move in bands, which the calculation assumes.", "The bands are r²SCAN's, corrected by a fit to HSE06's own levels at 48 k-points. Near the edges the fit misses a point that is left out of it by about 8 meV, on average.", "The bands have a gap of 2.98 eV, against a gap of 1.69 eV in r²SCAN with spin–orbit coupling. HSE06 places f bands only roughly, so these results would be unreliable if the narrow f bands of U lay near a band edge, which this calculation doesn't tell.", "Within 0.3 eV of their bottom, the conduction bands have minima at a point near k = (0.32, 0.5, −0.02) (2 valleys) and at the zone-boundary point k = (0.5, 0.5, −1) (one valley, 0.06 eV higher). Here k is in the reciprocal axes of the conventional cell. Valleys with a barrier of under 15 meV between them count as one. Where two bands cross, the interpolation can make the crossing look like a valley.", "The electrons are so heavy that their band is probably the f band of U, so these values are unreliable.", "The sums count the calculated bands' states within 1.2 eV of the band edges, with BoltzTraP2's limit on the Fermi function's argument (fd._FD_XMAX) set to 60. For the second set, our script finds the mean squared velocity at each energy in bins of 0.005 meV, on up to eight randomly shifted k-meshes.", "BoltzTraP2 interpolated the bands from 642 k-points that symmetry leaves distinct, and misses further points near the edges by about 1 meV. The crystal's lattice planes lie up to 8.6 Å apart, so each k-point near a band edge was put on a line of 12 across the zone, at right angles to those planes. As a check, the sums were repeated with lines of half as many, and with a Fourier series that is smoother from one line to the next, each time with other random shifts. That changes the given tables of Seebeck coefficients and conductivities by 1% or less, with a coefficient's size taken as at least 86 μV/K and at most 500.", "The highest power factor is sought among the dopings of 10¹⁷ to 10²¹ per cm³ that give the coefficient the carriers' own sign, and leave the Fermi level within 0.5 eV of the gap. At 600 and 900 K it is still rising at one of those limits."]}, "run_times": {"this_property": ["r²SCAN+SOC single point with band energies, 7 runs (20 atoms, 36 k-points): from 19 s (bands at 36 k-points) to 57 s (bands at 54 k-points) on 16 vCPUs, summing to 4.7 min.", "Gaussian-process model of a hybrid's correction to the bands, 4 runs: 1 to 3 s each on 4 vCPUs (AMD EPYC), summing to 8 s.", "HSE06+SOC single point with band energies, 4 runs (20 atoms, 12 k-points, light settings): from 9.7 min to 24 min (both of those: bands at 12 k-points) on 32 vCPUs, summing to 68 min.", "r²SCAN+SOC single point with band energies, 7 runs (20 atoms, 36 k-points): from 3.2 min to 8.4 min (both of those: bands at 68 k-points) on 16 vCPUs (Intel Xeon), summing to 44 min.", "BoltzTraP2, band interpolation and Boltzmann transport, 3 runs (20 atoms, 16 bands): from 17 s to 22 s (both of those: 642 irreducible k-points) on 4 vCPUs (Intel Xeon), summing to 57 s.", "BoltzTraP2, band interpolation and search for valleys (20 atoms, 16 bands, 171 irreducible k-points): 3 s on 4 vCPUs (Intel Xeon).", "Together these used 49 vCPU-hours."]}}